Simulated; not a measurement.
{"formula": "Sc4RhZn2Ga", "space_group": "R-3m", "property": "optical response and colour of a metal", "method": {"name": "r²SCAN", "program": "dft", "known_error": "In our tests on 21 metals, its reflectance near 633 nm missed the measured one by 4 percentage points in the median, but by 19 to 28 in copper, TiN and AuAl₂, and in an earlier test by 38 in VN."}, "notes": ["The spectrum is that of independent particles, without local fields or spin–orbit coupling. The free electrons' damping isn't calculated, but taken as 0.1 eV. The transitions between bands are smeared by 0.1 eV, and their lifetimes, which would smooth peaks and dips, are left out.", "A reflectance is a flat surface's at normal incidence, and the colour is that of its mirror reflection in daylight. They and ε are means over polarisations. The film is free-standing and has that mean ε, and the sunlight is AM1.5G. The sphere is far smaller than the wavelength, and a value for a range is a mean over photon energy. The dip is the lowest clear local minimum from 390 to 750 nm, and its place is only rough.", "The lowest plasmon is taken as the first energy at which ε₁ rises through zero with an ε₂ under 2, or under 5 if that zero is sharp. The strongest peak of energy loss can lie far higher. Over 8 eV ε₁ often grazes zero, so the plasmon can be many eV wide, and another zero could have counted. Its energy hasn't been tested against measurement."], "structure": {"cell": {"a": 4.668, "c": 22.839}, "sites": [["Sc", "6c", 0, 0, 0.1222], ["Sc", "6c", 0, 0, 0.3727], ["Rh", "3a", 0, 0, 0], ["Zn", "6c", 0, 0, 0.2497], ["Ga", "3b", 0, 0, 0.5]], "relaxed_in": "r²SCAN", "starting_structure": "a calculated one from the Alexandria database"}, "values": {"unscreened_plasma_energy_of_free_electrons_eV": 3.48, "least_unscreened_plasma_energy_over_polarisations_eV": 3.26, "polarisation_of_plasmon_and_onset": "none, as they are those of the mean ε", "lowest_plasmon_eV": 13.62, "interband_onset_eV": null, "reflectance_percent": {"450 nm": 41, "550 nm": 44, "633 nm": 48, "650 nm": 48}, "permittivity_at_633_nm": {"ε1": 0.8, "ε2": 15}, "dip_in_reflectance": {"wavelength_nm": 480, "reflectance_percent": 40}, "interband_ε2": {"0.5 eV": 62, "0.75 eV": 46, "1 eV": 23, "1.25 eV": 19, "1.5 eV": 17, "2 eV": 14, "3 eV": 14, "5 eV": 9.0}, "colour_CIELAB": {"L*": 73, "a*": 2, "b*": 4, "C*": 4}, "sunlight_absorbed_by_an_opaque_piece_percent": 46, "daylight_through_a_10_nm_film_percent": 33, "width_of_hyperbolic_range_eV": 0.0, "absorption_of_a_small_sphere_in_water_um2_per_um3": {"400 to 700 nm": 16, "700 to 1350 nm": 7.7}, "mean_interband_ε2_from_800_to_2500_nm": 30}, "ground_state": {"method": "r²SCAN", "program": "dft", "energy_above_hull_meV_per_atom": 5, "magnetic_order": "none"}, "notes_on_the_results": {"notes": ["The free electrons' plasma energy is 3.48 eV (3.6 across c and 3.3 along c). The mean ε₁ first rises through zero at 1.70 eV, but with an ε₂ of 15 that is too damped to count as a plasmon. The lowest zero that is sharp, or has little loss, is the plasmon at 13.62 eV.", "Up to 8 eV, the mean ε₂ of the transitions between bands has a local peak of 14 at 3.2 eV. It is already over 1 at 0.3 eV, the lowest energy that is looked at, so no onset is given. A clear window, in which it stays under 1 just above the plasmon, is looked for only where the plasmon lies under 5 eV.", "At 633 nm, by axis, ε is 1.3 + 15i across c and −0.30 + 15i along c.", "The absorption of a small sphere of it in water has no strong, clear peak between 0.5 and 5 eV, but rises to 59 μm² per μm³ by 5 eV. The sphere's plasmon needs ε₁ near −3.5 and a small ε₂.", "From 1.64 eV to 2.00 eV, ε₁ is negative for one polarisation and positive for another, and that is the widest of several such stretches. But to count as hyperbolic it has to be larger in size than ε₂ in both, and no such range is 0.05 eV wide. Within that stretch it comes nearest at 1.73 eV, where ε is 1.5 + 14i across c and −1.6 + 16i along c."]}, "run_times": {"this_property": ["r²SCAN single point with independent-particle optics (8 atoms, 500 k-points, 118 bands, k·p interpolation between the k-points): 75 s on 4 vCPUs (AMD EPYC)."]}}